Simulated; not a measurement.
{"series": "The step along [1-12] on Ir(110)", "what_changes": "the terraces' width", "about": "These values are gathered from the members' own records, and the series may have further members that aren't given here. A pair of members is compared in the methods that have both. The methods disagree on it if two put it in opposite orders, each by more than any stated margin, and it's otherwise too close to tell if one is within that margin. Signs are counted likewise. A percentage is null where the mean size is within the margin. Agreement between methods doesn't show that they're right.", "quantities": [{"quantity": "the step's energy, in meV/Å", "methods_and_checks": ["Single points in VASP on PBEsol's structures, each stretched to the method's own bulk lattice, at 0 K and with no reconstruction. The slabs are about 24 Å thick, with 0.3 eV of smearing. The method missed our check against 13 measured step energies: r²SCAN+rVV10 was within 20% on Cu, Ag, Pt and Pb, but far off on TiN(111) and Nb(110). Its dipoles were 28% and 76% under two measured ones."], "members": [{"member": "4.4 Å, on (5 3 -1)", "r²SCAN+rVV10": 74.5, "PBEsol": 74.0, "RPBE": 60.0, "LDA": 75.8}, {"member": "6.6 Å, on (7 5 -1)", "note": "The thinner slab moves PBEsol's dipole of -0.054 debye by 0.024, so the dipoles are only rough.", "r²SCAN+rVV10": 59.0, "PBEsol": 59.6, "RPBE": 46.2, "LDA": 61.4}, {"member": "11.1 Å, on (11 9 -1)", "note": "A numerical check moves PBEsol's 282 meV by 37 meV, so the values may be off by about as much. The thinner slab moves PBEsol's dipole of -0.045 debye by 0.025, so the dipoles are only rough.", "r²SCAN+rVV10": 60.2, "PBEsol": 60.0, "RPBE": 47.4, "LDA": 61.7}, {"member": "13.3 Å, on (13 11 -1)", "note": "A numerical check moves PBEsol's 283 meV by 45 meV, so the values may be off by about as much. The thinner slab moves PBEsol's dipole of -0.051 debye by 0.040, so the dipoles are only rough.", "r²SCAN+rVV10": 60.5, "PBEsol": 60.2, "RPBE": 46.3, "LDA": 61.9}], "agreement": {"margin": 3.0, "all methods": {"on_each_member's_sign": {"agree": 4, "disagree": 0}, "on_each_pair's_order": {"agree": 3, "disagree": 0, "too_close_to_tell": 3}}, "PBEsol against r²SCAN+rVV10": {"on_each_member's_sign": {"agree": 4, "disagree": 0}, "on_each_pair's_order": {"agree": 3, "disagree": 0, "too_close_to_tell": 3}, "mean_difference": -0.1, "mean_absolute_difference_as_percent_of_the_mean_size": 0.6, "mean_absolute_difference_in_changes_between_members_as_percent_of_their_mean_size": 7.3}, "RPBE against r²SCAN+rVV10": {"on_each_member's_sign": {"agree": 4, "disagree": 0}, "on_each_pair's_order": {"agree": 3, "disagree": 0, "too_close_to_tell": 3}, "mean_difference": -13.6, "mean_absolute_difference_as_percent_of_the_mean_size": 21.4, "mean_absolute_difference_in_changes_between_members_as_percent_of_their_mean_size": 13.9}, "LDA against r²SCAN+rVV10": {"on_each_member's_sign": {"agree": 4, "disagree": 0}, "on_each_pair's_order": {"agree": 3, "disagree": 0, "too_close_to_tell": 3}, "mean_difference": 1.65, "mean_absolute_difference_as_percent_of_the_mean_size": 2.6, "mean_absolute_difference_in_changes_between_members_as_percent_of_their_mean_size": 7.3}}}, {"quantity": "the step's dipole, in debye for each period", "methods_and_checks": ["Single points in VASP on PBEsol's structures, each stretched to the method's own bulk lattice, at 0 K and with no reconstruction. The slabs are about 24 Å thick, with 0.3 eV of smearing. The method missed our check against 13 measured step energies: r²SCAN+rVV10 was within 20% on Cu, Ag, Pt and Pb, but far off on TiN(111) and Nb(110). Its dipoles were 28% and 76% under two measured ones."], "members": [{"member": "4.4 Å, on (5 3 -1)"}, {"member": "6.6 Å, on (7 5 -1)", "note": "The thinner slab moves PBEsol's dipole of -0.054 debye by 0.024, so the dipoles are only rough.", "r²SCAN+rVV10": -0.067, "PBEsol": -0.054, "RPBE": -0.061, "LDA": -0.051}, {"member": "11.1 Å, on (11 9 -1)", "note": "A numerical check moves PBEsol's 282 meV by 37 meV, so the values may be off by about as much. The thinner slab moves PBEsol's dipole of -0.045 debye by 0.025, so the dipoles are only rough.", "r²SCAN+rVV10": -0.055, "PBEsol": -0.045, "RPBE": -0.052, "LDA": -0.042}, {"member": "13.3 Å, on (13 11 -1)", "note": "A numerical check moves PBEsol's 283 meV by 45 meV, so the values may be off by about as much. The thinner slab moves PBEsol's dipole of -0.051 debye by 0.040, so the dipoles are only rough.", "r²SCAN+rVV10": -0.061, "PBEsol": -0.051, "RPBE": -0.057, "LDA": -0.047}]}]}